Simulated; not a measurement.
{"formula": "Ba2CoBr6", "space_group": "P2_1/c", "property": "refractive index and optical absorption", "method": {"name": "r²SCAN+U+rVV10 by independent particles, moved to HSE06's gap, without excitons, local fields, phonons or spin–orbit coupling", "program": "dft", "known_error": "We have no test on magnets, and in our tests on 54 other crystals with direct gaps over 1.2 eV, it missed the refractive index measured below the gap by 3% on average."}, "notes": ["In a magnet one shift for all transitions is crude, and those within an ion's own shell, which colour many such crystals, are missing.", "The onsets share the error of HSE06's gap. In our tests on 44 magnetic insulators of 3d metals, HSE06 missed the measured gap, mostly an edge of absorption, by 0.7 eV on average, and was usually too wide.", "Coordinates of k are in the reciprocal axes of the conventional cell.", "The remaining notes are on the crystal's structure and ground state.", "In our tests on five chlorides and bromides, the gap in r²SCAN with a U was up to 1.5 eV too narrow.", "r²SCAN+U+rVV10 can choose the wrong magnetic order, or give one to a crystal that really has none."], "values": {"refractive_index_at_long_wavelengths": 1.89, "electronic_permittivity": 3.58, "refractive_index_at_589_nm": 1.93, "refractive_index_at_589_nm_by_polarisation": {"at 13° from a": 1.92, "along b": 1.93, "at 46° from c": 1.94}, "birefringence_at_long_wavelengths": 0.018, "birefringence_at_589_nm": 0.018, "abbe_number": 31, "onset_of_direct_absorption_at_1_per_μm_eV": 3.89, "onset_above_band_gap_eV": 0.04, "onset_of_direct_absorption_at_10_per_μm_eV": 4.77, "direct_absorption_at_589_nm_per_μm": 0, "efficiency_of_an_ideal_solar_cell_0.5_μm_thick_by_direct_absorption_percent": 0.1}, "structure": {"cell": {"a": 6.874, "b": 8.14, "c": 12.057, "beta": 123.54}, "sites": [["Ba", "4e", 0.287, 0.1025, 0.7431], ["Co", "2a", 0, 0, 0], ["Br", "4e", 0.1665, 0.0136, 0.25], ["Br", "4e", 0.2098, 0.7074, 0.045], ["Br", "4e", 0.3601, 0.1678, 0.0426]], "relaxed_in": "r²SCAN+U+rVV10 (U = 2.3 eV on Co)", "starting_structure": "a calculated one from the Alexandria database"}, "ground_state": {"method": "r²SCAN+U+rVV10", "program": "dft", "energy_above_hull_meV_per_atom": 10, "magnetic_order": "antiferromagnetic"}, "notes_on_the_results": {"notes": ["Every transition is moved up by 0.94 eV, which makes the least direct gap 3.86 eV, as in HSE06. That is also its band gap, to within 0.02 eV.", "The transition across r²SCAN+U+rVV10's least direct gap, at the zone-boundary point k = (0, 0.5, 0.5), is forbidden or nearly so: its Kane energy 2|p|²/m is under 0.01 eV. The first transition at that point whose mean Kane energy is 1 eV or more lies 2.70 eV higher.", "Some polarisation reaches 1 per μm at 3.86 eV, and at 4.29 eV all of them do, a spread of 0.43 eV. The first polarisation lies nearly perpendicular to the bc plane and the last along b, 90° apart. In between, the strongest absorption falls back to 0.41 per μm, at 3.96 eV.", "Up to 11 eV, the mean ε₂, smoothed by 0.1 eV, has peaks of 1.1 at 4.9 eV and 6.6 at 8.0 eV."]}, "run_times": {"this_property": ["HSE06 single point with band energies (18 atoms, 12 k-points, bands at 7 k-points, spin-polarised): 1.8 min on 16 vCPUs (Intel Xeon).", "r²SCAN+U+rVV10 single point with independent-particle optics (18 atoms, 72 k-points, 36-point k-mesh for the optics, 207 bands, k·p interpolation between the k-points, spin-polarised): 2.2 min on 16 vCPUs (Intel Xeon).", "r²SCAN+U+rVV10 single point with independent-particle optics (18 atoms, 72 k-points, 1 k-point for the optics, 71 empty bands, spin-polarised): 3.4 min on 16 vCPUs (Intel Xeon).", "Together these used 2.0 vCPU-hours."]}}